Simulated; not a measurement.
{"formula": "ZrTe3", "space_group": "Cmcm", "property": "electric field gradients and quadrupole couplings", "method": {"name": "r²SCAN+rVV10", "program": "dft", "known_error": "In our tests on 74 crystals, 83 quadrupole couplings of various elements lay typically 10% from the measured ones, and within 25% four times in five, though small ones can be far off."}, "notes": ["The gradients are for atoms at rest. Vzz is the tensor's principal value of largest size. A coupling is the size of eQVzz/h, for the isotope's tabulated quadrupole moment Q (Stone, IAEA, INDC(NDS)-0833, 2021). A site's number counts its element's sites in the structure's order.", "Spin–orbit coupling is left out, which can move the gradients at and beside Te. In our tests it moved some heavy elements' by next to nothing, and Bi's in Bi₂Se₃ by over half."], "caution": "Some of these results are doubtful; see the notes after them.", "structure": {"cell": {"a": 5.906, "b": 20.543, "c": 3.951}, "sites": [["Zr", "4c", 0, 0.168, 0.25], ["Te", "4c", 0, 0.7236, 0.25], ["Te", "8g", 0.2385, 0.9144, 0.25]], "relaxed_in": "r²SCAN+rVV10", "starting_structure": "a calculated one from the Alexandria database"}, "values": {"sites": {"Zr": {"Vzz_1e21_V_per_m2": 1.14, "asymmetry": 0.62, "Vzz_axis": "along a", "isotope": "91Zr", "quadrupole_coupling_size_MHz": 4.85, "highest_NQR_line_MHz": 1.37}, "Te1": {"Vzz_1e21_V_per_m2": -5.89, "asymmetry": 0.62}, "Te2": {"Vzz_1e21_V_per_m2": 55.6, "asymmetry": 0.04}}}, "ground_state": {"method": "r²SCAN+rVV10", "program": "dft", "energy_above_hull_meV_per_atom": 5, "magnetic_order": "none"}, "notes_on_the_results": {"notes": ["At Zr, a coarser mesh of k-points changes the gradient by 5%.", "At Te1 and Te2, a coarser mesh of k-points may change the gradient by up to a quarter, or by 0.04 × 10²¹ V/m² where it is small.", "The remaining notes are on the crystal's structure and ground state.", "The crystal lies 5 meV per atom above another structure of this formula, a measured one (COD 1559502) in space group P2_1/m."]}, "run_times": {"this_property": ["r²SCAN+rVV10 single point with electric field gradients, 2 runs (8 atoms): 13 s (768 k-points) and 19 s (1,650 k-points) on 16 vCPUs (AMD EPYC)."]}}